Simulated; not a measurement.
{"formula": "Ba3Ge2Bi3", "space_group": "C2/m", "property": "electric field gradients and quadrupole couplings", "method": {"name": "r²SCAN+rVV10", "program": "dft", "known_error": "In our tests on 74 crystals, 83 quadrupole couplings of various elements lay typically 10% from the measured ones, and within 25% four times in five, though small ones can be far off."}, "notes": ["The gradients are for atoms at rest. Vzz is the tensor's principal value of largest size. A coupling is the size of eQVzz/h, for the isotope's tabulated quadrupole moment Q (Stone, IAEA, INDC(NDS)-0833, 2021, and for Bi arXiv:2503.19488). A site's number counts its element's sites in the structure's order. The gradients are calculated with harder PAW data than usual, which can change the gradients at elements other than Bi by about a tenth.", "Spin–orbit coupling is left out, which can move the gradients at and beside Bi. In our tests it moved some heavy elements' by next to nothing, and Bi's in Bi₂Se₃ by over half."], "caution": "Some of these results are doubtful; see the notes after them.", "structure": {"cell": {"a": 22.865, "b": 4.973, "c": 4.945, "beta": 92.28}, "sites": [["Ba", "2a", 0, 0, 0], ["Ba", "4i", 0.1638, 0, 0.4995], ["Ge", "4i", 0.2698, 0, 0.0225], ["Bi", "2d", 0, 0.5, 0.5], ["Bi", "4i", 0.3899, 0, 0.0055]], "relaxed_in": "r²SCAN+rVV10", "starting_structure": "a calculated one from the Alexandria database"}, "values": {"sites": {"Ba1": {"Vzz_1e21_V_per_m2": 4.32, "asymmetry": 0.93, "isotope": "137Ba", "quadrupole_coupling_size_MHz": 24.6, "highest_NQR_line_MHz": 14.0}, "Ba2": {"Vzz_1e21_V_per_m2": -3.16, "asymmetry": 0.97, "isotope": "137Ba", "quadrupole_coupling_size_MHz": 18.0, "highest_NQR_line_MHz": 10.3}, "Ge": {"Vzz_1e21_V_per_m2": -8.15, "asymmetry": 0.84, "isotope": "73Ge", "quadrupole_coupling_size_MHz": 38.6, "highest_NQR_line_MHz": 6.06}, "Bi1": {"Vzz_1e21_V_per_m2": 98.3, "asymmetry": 0.97, "Vzz_axis": "at 30° to its shortest bond (to Bi)", "isotope": "209Bi", "quadrupole_coupling_size_MHz": 1003, "highest_NQR_line_MHz": 154}, "Bi2": {"Vzz_1e21_V_per_m2": -80.6, "asymmetry": 0.38, "Vzz_axis": "along b", "isotope": "209Bi", "quadrupole_coupling_size_MHz": 823, "highest_NQR_line_MHz": 136}}}, "ground_state": {"method": "r²SCAN+rVV10", "program": "dft", "energy_above_hull_meV_per_atom": 73, "magnetic_order": "none"}, "notes_on_the_results": {"notes": ["By Löwdin's projections, Bi1's p orbital along the axis of Vzz holds 0.89 electrons, and the two across it 1.25 each on average; Bi2's p orbital along the axis of Vzz holds 1.39 electrons, and the two across it 1.04 each on average. These counts move charge from anions to cations, so they compare only between sites with like neighbours, and to about 0.03 electron. In our tests such counts followed large changes of a gradient, but not always those of about 10%.", "At Ba1, Ba2 and Ge, a coarser mesh of k-points may change the gradient by up to a quarter, or by 0.04 × 10²¹ V/m² where it is small.", "Where the asymmetry is near 1, Vzz's sign and axis say little."]}, "run_times": {"this_property": ["r²SCAN+rVV10 single point with electric field gradients, 2 runs (8 atoms, 800 eV cutoff): 64 s (720 k-points) and 2.2 min (1,512 k-points) on 16 vCPUs (AMD EPYC).", "r²SCAN+rVV10 single point (8 atoms, 360 k-points): 19 s on 16 vCPUs (AMD EPYC).", "Together these used 58 vCPU-minutes."]}}